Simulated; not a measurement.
{"property": "capture of carriers at a defect's level", "host": "wurtzite ZnO", "formula": "ZnO", "space_group": "P6_3mc", "defect": "N on a site of O next to Na on a site of Zn", "symbol": "N_O–Na_Zn", "level": "(+2/+1)", "series": ["Capture at the levels of N_O–Na_Zn in wurtzite ZnO", "Capture at the (+2/+1) level of N_O in wurtzite ZnO, alone and with a neighbouring defect", "Capture at the (+2/+1) level of Na_Zn in wurtzite ZnO, alone and with a neighbouring defect"], "method": "Every value is calculated by DFT, and not measured, in our plane-wave PAW DFT code. Each is under its method's name: the screened hybrid HSE06; DD-r²SCAN, which is r²SCAN with a share of 1/ε∞ = 0.229 of unscreened exact exchange; the middle-range hybrid HISS; or plain r²SCAN, whose gap is too narrow. The cell has 140 sites, on r²SCAN's lattice, with one mean-value k-point and smooth cutoffs centred on 510 eV (HSE06 and HISS) and 540 eV (DD-r²SCAN and r²SCAN). Each charge's start came from a search of many sites, shapes and spins in r²SCAN and HSE06, on an earlier build. HSE06 relaxed those starts. To find two states that a downhill path joins, one charge's structure is then given the other charge and relaxed. Each method relaxed both states at those spins, and followed each along the line through the minima, with closed shells kept unpolarised. Lower electronic states were searched for at both minima's structures, and not at the other points. The points take a looser SCF tolerance than the default, which moved a test's energy by under 0.2 meV. Where the carrier leaves its orbital on the defect, the difference of the two curves is extended as a straight line. Levels have Kumagai and Oba's correction (Phys. Rev. B 89, 195205), and count from that method's own band edges. The ions beyond the cell are added, as a second vibration that a point charge displaces, to the relaxation energies, Huang–Rhys factors, light, barriers and cross-sections. Cross-sections follow Alkauskas, Yan and Van de Walle (Phys. Rev. B 90, 075202), on each method's anharmonic curves. All take HSE06's electron–phonon coupling with the bands within 26 meV of the edge, uncorrected for the cell's charge, and a point charge's Sommerfeld factor at HSE06's harmonic mean mass. That analysis is by our own code. There is no spin–orbit coupling, dispersion term, vibrational entropy or narrowing of the gap by vibrations.", "lab_check": {"result": "This kind missed most of the marks that were set before it was compared with measurements. Only its levels passed. The figures are HSE06's, mostly for Si, Ge and GaN, and no gate oxide or silicon nitride was checked.", "levels": "Passed in HSE06 and DD-r²SCAN, and missed in the other two. 55 of 57 were found, and missed by 0.13 eV on average (10% of the gap), and by up to 0.67. DD-r²SCAN's missed by 0.13, HISS's by 0.18 and r²SCAN's by 0.28. Differences within a host missed by 0.14 eV, which is 90% of their mean size, though those over 0.2 eV had the right sign in 93% of pairs. The only three in oxides (Ga₂O₃ and ZnO) were all about 0.4 eV too shallow (34 to 71% of their depth). HSE06's gaps of GaN and AlN are 8% too narrow, and the other hybrids' 5 to 16% too wide. Oxides' gaps may be further off.", "relaxation_energies": "Missed. 20 were too large by 0.17 eV on average (53% of the measured mean), as an offset and not a factor, and the other hybrids' were larger still. In GaN about 0.07 eV of that comes from how the measured ones are defined. Changes within a host were good to 28%, and those over 0.1 eV had the right sign in 96% of pairs. Ten phonon energies were 37% too low, largely as they leave out the ions beyond the cell.", "light": "Missed. All 16 energies were too low, by 0.45 eV on average (17%; DD-r²SCAN's missed by 12% and HISS's by 11%) and by up to 1.3 in ZnO, though changes over 0.2 eV within a host all had the right sign. Ten widths in GaN were within 11% on average, but their order was unreliable.", "cross_sections": "Missed badly. 30 of 44 got a value. The 16 that release under three times their relaxation energy were off by a median factor of 10, and by up to 10⁵. The other 14 were off by a median factor of about 6,000, and by up to 10¹⁰ or more, nearly all too low, as were all 7 at attractive centres.", "barriers": "Missed. The cross-sections' own had a value for only 11, which missed by 0.02 eV on average, or as much as their size. Of the 16 classical barriers on the curves, 8 were under 0.1 eV, and the rest were 0.12 to 2.3 eV. So a high barrier or a small cross-section here doesn't show that the real capture is slow."}, "known_error": "A random sample, of 69 levels of 25 defects, was repeated in HSE06 in a cell about twice as large, at one k-point. In gaps over 2 eV the levels moved by 0.3% of the gap on average, the relaxation energies by 1.5% of their mean and the barriers by 5% of theirs. In narrower gaps those were 1.3%, 7% and 27%, the last mostly in a few cases. Cross-sections typically moved under twofold, but at worst by over 10⁵ (in Ge). By the later, fuller set of those repeats, about one in nine distances between the minima, and one in seven Huang–Rhys factors, moved by 10% or more. Searching 26 crossings in all coordinates changed their barriers by about 20% of their mean, and lowered 5 by over 0.1 eV. In a small cell, VASP's HSE06 repeated 172 sums of the two relaxation energies to 0.3% of their mean in the wider gaps, and to 0.5% in the narrower. In one more it ended in another electronic state, and was 55% higher. A barrier that rests on an extended curve is rough. Searching 61 defects again, with three times the random moves, found a lower state at 7 of their 183 stable charges (4%).", "definitions": "Q is the mass-weighted distance along the straight line from the higher charge's minimum (x = 0) to the lower's (x = 1). A charge's relaxation energy is its energy at the other's structure above its own minimum. Its phonon energy is from the cell's curvature along Q about that minimum, and its Huang–Rhys factor counts the phonons in its relaxation. A barrier on the curves is the least classical energy at which the two states meet, with the carrier at its band's edge. Tunnelling or a crossing off the line can make a real activation energy far lower, and a repulsive centre's field adds to it. Marcus's is (released − λ)²/4λ, for the mean relaxation energy λ, where the two are within twofold. A capture is inverted if it releases more than the final charge's relaxation energy. Light's energies are vertical ones, between the level and that band's edge. They're given where they lie in the gap and both charges keep the carrier on the defect, and don't show that it glows. A width is at half height, for a Gaussian. It takes one vibration along the line for all those in the cell, and so is narrower than they would give wherever soft and stiff ones both take part. A cross-section is for direct capture by many phonons alone, into one final structure, and is the coefficient over √(3kT/m), with the density-of-states mass. It leaves out capture through excited or hydrogen-like states, other vibrations, Auger capture and light, so a real one can be far larger. The carrier is taken to be in its band, though many oxides trap holes by themselves. A host's atom between the sites, with an empty site beside it, has sometimes just swung aside by about 1 Å, with its bonds whole. A small v is a vacancy.", "notes_with_values_in_HSE06_unless_they_name_another_method": ["Some of these results are doubtful; see the notes after them."], "band_gap_eV": {"HSE06": 2.54, "DD-r²SCAN": 3.35, "HISS": 3.46, "r²SCAN": 1.26}, "level_above_valence_band_eV": {"HSE06": 1.23, "DD-r²SCAN": 1.71, "HISS": 1.72, "r²SCAN": 0.32}, "distance_between_the_minima_u½Å": {"HSE06": 5.43, "DD-r²SCAN": 5.16, "HISS": 5.09, "r²SCAN": 4.97}, "longest_move_of_an_atom_Å": {"HSE06": 0.75, "DD-r²SCAN": 0.7, "HISS": 0.69, "r²SCAN": 0.66}, "part_of_each_relaxation_energy_from_ions_beyond_the_cell_eV": 0.21, "states": [{"charge": 2, "net_spin_μB": 2, "structure_in_HSE06": "One O lies between the sites, with 1 N at 1.24 Å, 1 Na at 2.18 Å, 4 Zn at 2.35 to 2.91 Å and 2 O at 2.71 to 2.88 Å. One Na lies between the sites, with 3 O at 2.12 to 2.18 Å, 1 Zn at 2.65 Å and 1 N at 2.66 Å. One N lies 0.94 Å from a 4-fold site of O, with 1 O at 1.24 Å, 2 Zn at 2.20 to 2.23 Å and 1 Na at 2.66 Å. A 4-fold site of Zn is empty, 1.60 Å from the O, 1.09 Å from the Na and 1.65 Å from the N. A 4-fold site of O is empty, 1.19 Å from the O, 1.89 Å from the Na and 2.39 Å from the N. The two empty sites are 1.97 Å apart.", "relaxation_is_a_rough_one_from_an_extended_curve_in": "r²SCAN", "relaxation_energy_eV": {"HSE06": 1.31, "DD-r²SCAN": 1.39, "HISS": 1.5, "r²SCAN": 1.03}, "phonon_energy_meV": {"HSE06": 20, "DD-r²SCAN": 21, "HISS": 22, "r²SCAN": 19}, "Huang_Rhys_factor": {"HSE06": 57.0, "DD-r²SCAN": 59.0, "HISS": 62.0, "r²SCAN": 45.0}}, {"charge": 1, "net_spin_μB": 1, "structure_in_HSE06": "One O lies between the sites, with 1 N at 1.37 Å, 2 Zn at 2.09 to 2.11 Å and 1 Na at 2.16 Å. One Na lies 0.48 Å from a 4-fold site of Zn, with 3 O at 2.09 to 2.16 Å and 1 N at 2.29 Å. One N lies between the sites, with 1 O at 1.37 Å, 2 Zn at 2.00 Å and 1 Na at 2.29 Å. A 4-fold site of O is empty, 2.31 Å from the O, 2.37 Å from the Na and 1.03 Å from the N. A 4-fold site of O is empty, 1.12 Å from the O, 2.15 Å from the Na and 2.41 Å from the N. The two empty sites are 3.24 Å apart.", "relaxation_is_a_rough_one_from_an_extended_curve_in": "HSE06 and r²SCAN", "relaxation_energy_eV": {"HSE06": 1.57, "DD-r²SCAN": 1.65, "HISS": 1.75, "r²SCAN": 1.28}, "phonon_energy_meV": {"HSE06": 22, "DD-r²SCAN": 24, "HISS": 25, "r²SCAN": 21}, "Huang_Rhys_factor": {"HSE06": 65.0, "DD-r²SCAN": 64.0, "HISS": 66.0, "r²SCAN": 53.0}}], "electron_capture": {"reaction": "N_O–Na_Zn(+2) + e⁻ → N_O–Na_Zn(+1)", "centre": "attractive", "energy_released_eV": {"HSE06": 1.31, "DD-r²SCAN": 1.64, "HISS": 1.74, "r²SCAN": 0.94}, "barrier_rests_on_an_extended_curve_in": "HSE06 and r²SCAN", "barrier_on_the_curves_eV": {"HSE06": 0.01, "DD-r²SCAN": 0.0, "HISS": 0.0, "r²SCAN": 0.03}, "Marcus's_barrier_eV": {"HSE06": 0.0, "DD-r²SCAN": 0.0, "HISS": 0.0, "r²SCAN": 0.01}, "absorbed_light_that_frees_the_carrier_eV": {"DD-r²SCAN": 3.03, "HISS": 3.25}, "doubts_on_the_cross_section": "The coupling along the line is very weak, as it is where symmetry forbids it, so other vibrations, or a band just past the edge, may carry the capture. An attractive centre often captures much faster through its hydrogen-like states.", "direct_multiphonon_cross_section_at_300_K_cm²": {"HSE06": 1.5e-16, "DD-r²SCAN": 2.2e-16, "HISS": 2.1e-16, "r²SCAN": 7.6e-17}, "its_range_among_the_hybrids_in_decades": 0.2, "in_HSE06": {"coupling_eV_per_u½Å": 0.0007, "coupling_taken_at": "N_O–Na_Zn(+1)", "Sommerfeld_factor_at_300_K": 18.0, "coefficient_at_300_K_cm³_per_s": 3.5e-09, "cross_section_cm²": {"150 K": 3e-16, "450 K": 9.2e-17}, "its_activation_energy_near_300_K_eV": -0.03}}, "hole_capture": {"reaction": "N_O–Na_Zn(+1) + h⁺ → N_O–Na_Zn(+2)", "centre": "repulsive", "energy_released_eV": {"HSE06": 1.23, "DD-r²SCAN": 1.71, "HISS": 1.72, "r²SCAN": 0.32}, "barrier_rests_on_an_extended_curve_in": "r²SCAN", "barrier_on_the_curves_eV": {"HSE06": 0.0, "DD-r²SCAN": 0.03, "HISS": 0.01}, "Marcus's_barrier_eV": {"HSE06": 0.01, "DD-r²SCAN": 0.01, "HISS": 0.0, "r²SCAN": 0.15}, "emitted_light_eV": {"DD-r²SCAN": 0.31, "HISS": 0.22}, "no_cross_section": "No usable electron–phonon coupling was obtained."}, "agreement_between_methods": {"the_level_lies": {"in the gap's lower half": "HSE06, HISS and r²SCAN", "in the gap's upper half": "DD-r²SCAN"}, "the_lower_barrier_on_the_curves_is": {"neither, within 0.05 eV or both too high": "HSE06, DD-r²SCAN and HISS", "the electron's": "r²SCAN"}, "the_electron's_capture_is": {"not inverted": "HSE06, DD-r²SCAN, HISS and r²SCAN"}, "the_hole's_capture_is": {"not inverted": "HSE06 and r²SCAN", "inverted": "DD-r²SCAN and HISS"}, "range_of_λ_among_the_hybrids_as_percent_of_its_mean": 12}, "atoms_in_HSE06": {"orbital_that_takes_the_carrier": "By Löwdin's projections at x = 0.43 and one k-point, which can make like atoms differ, it has 51% on N1 (mostly p) and 23% on O1 (mostly p), and 1% on the half of the atoms that is furthest from the defect.", "bonds_and_near_distances_that_change_most_Å_from_+2_to_+1": ["O5–Na1 2.806 → 3.525", "O7–Na1 2.879 → 3.539", "O6–Na1 2.870 → 3.311", "Na1–N1 2.656 → 2.288", "Zn4–O1 2.467 → 2.110", "Zn6–Na1 2.650 → 2.955"], "columns": "atom | place at x = 0, in Å from the defect's middle | move to x = 1, in Å | moments at x = 0 and 1, in μB | Bader charges likewise", "nearest_atoms": ["Na1 | 0.71 -0.92 0.76 | 0.26 0.70 -0.12 | 0.02 0.02 | 0.86 0.86", "N1 | 0.05 1.35 -0.44 | -0.14 0.06 -0.12 | 1.08 0.62 | -0.13 -0.53", "O1 | -0.61 0.30 -0.47 | -0.16 -0.08 -0.10 | 0.58 0.23 | -0.68 -0.83", "O2 | 0.73 0.07 2.64 | 0.02 0.01 0.07 | 0.00 0.00 | -1.33 -1.34", "O3 | 2.52 -1.00 -0.33 | 0.09 -0.01 -0.04 | 0.00 0.00 | -1.33 -1.33", "Zn1 | -1.11 3.01 0.46 | 0.07 -0.13 -0.03 | 0.08 0.03 | 1.29 1.26", "Zn2 | 0.71 1.94 -2.48 | 0.00 -0.06 0.15 | 0.07 0.03 | 1.30 1.27", "Zn3 | -2.76 0.33 0.48 | 0.15 -0.04 -0.07 | 0.02 0.01 | 1.30 1.31", "Zn4 | -0.87 -0.80 -2.66 | 0.02 0.06 0.22 | 0.02 0.01 | 1.30 1.31", "Zn5 | -0.92 -3.26 0.51 | 0.05 0.13 0.01 | 0.00 0.00 | 1.24 1.25", "Zn6 | 2.53 -2.80 0.35 | -0.07 0.04 0.02 | 0.00 0.00 | 1.29 1.30", "O4 | -2.64 2.08 -0.27 | -0.08 0.02 0.01 | 0.02 0.01 | -1.29 -1.30", "O5 | -0.86 -2.66 2.31 | -0.02 -0.03 0.05 | 0.00 0.00 | -1.30 -1.30", "O6 | 2.35 -2.68 2.33 | 0.00 -0.02 0.03 | 0.00 0.00 | -1.31 -1.30", "O7 | 0.77 -3.62 -0.24 | 0.00 -0.03 -0.01 | 0.00 0.00 | -1.30 -1.29", "O8 | 0.81 0.07 -2.96 | 0.02 -0.04 -0.05 | 0.02 0.00 | -1.29 -1.30"]}, "curves_in_HSE06": {"columns": "x | Q in u½Å | the cell's energy in eV above its own minimum, of N_O–Na_Zn(+2) | of N_O–Na_Zn(+1). Brackets mark a point that the curve leaves out, as one charge's electrons are changing their state there or before it, and a dash one that wasn't obtained.", "points": ["-1.13 | -6.13 | 2.641 | –", "-0.87 | -4.72 | 1.435 | –", "-0.60 | -3.28 | 0.633 | –", "-0.32 | -1.75 | 0.166 | (1.586)", "0.00 | 0.00 | 0.000 | (1.347)", "0.14 | 0.78 | 0.028 | 1.018", "0.29 | 1.55 | 0.107 | 0.724", "0.43 | 2.33 | 0.231 | 0.477", "0.57 | 3.10 | 0.395 | 0.278", "0.71 | 3.88 | 0.595 | 0.128", "0.86 | 4.66 | 0.831 | 0.033", "1.00 | 5.43 | 1.102 | 0.000", "1.30 | 7.04 | (1.756) | 0.163", "1.56 | 8.46 | (2.312) | 0.627", "1.81 | 9.84 | – | 1.423", "2.07 | 11.23 | – | 2.625"]}, "host_crystal": {"primitive_cell_Å": ["3.2354 0.0000 0.0000", "-1.6177 2.8020 0.0000", "0.0000 0.0000 5.2115"], "supercell_matrix": [[2, 4, -1], [1, -3, -1], [-4, -3, -1]], "nearest_image_Å": 12.4, "means_over_directions_in_r²SCAN": {"optical_permittivity": 4.36, "static_permittivity": 9.08, "mean_longitudinal_optical_phonon_meV": 70}, "masses_of_one_band_and_valley_in_HSE06": {"electron": {"density_of_states": 0.25, "harmonic_mean": 0.25}, "hole": {"density_of_states": 1.7, "harmonic_mean": 0.7}}}, "notes_on_the_results": {"notes_with_values_in_HSE06_unless_they_name_another_method": ["In N_O–Na_Zn(+2), Na has left its site.", "In N_O–Na_Zn(+1), N has left its site.", "N_O–Na_Zn(+1) is never the lowest charge (a negative U), by at least 0.23 eV: +2 and -1 are equal at 1.02 eV from the valence band's edge.", "When the lowest N_O–Na_Zn(+2) was given an electron, it relaxed to a state 0.62 eV above the lowest N_O–Na_Zn(+1).", "In HSE06, DD-r²SCAN, HISS and r²SCAN an atom moves by over 0.6 Å, so one straight vibration describes the change only roughly."]}, "run_times": ["HSE06 relaxation and search for lower electronic states in our DFT code, 4 runs (140 atoms): 23 to 41 s each on one H100.", "HSE06 in our DFT code: both charges' relaxations, the points of both curves, and the searches for lower electronic states (140 atoms): 274 s on one H100.", "HSE06 relaxation of the perfect supercell, and band edges in the primitive cell, in our DFT code (140 atoms): 13 s on one H200.", "HSE06 electron–phonon couplings with the band edges in our DFT code (140 atoms): 131 s on one H100.", "DD-r²SCAN in our DFT code: both charges' relaxations, the points of both curves, and the searches for lower electronic states (140 atoms): 284 s on one H100.", "DD-r²SCAN relaxation of the perfect supercell, and band edges in the primitive cell, in our DFT code (140 atoms): 17 s on one H200.", "HISS in our DFT code: both charges' relaxations, the points of both curves, and the searches for lower electronic states (140 atoms): 324 s on one H100.", "HISS relaxation of the perfect supercell, and band edges in the primitive cell, in our DFT code (140 atoms): 26 s on one H200.", "r²SCAN in our DFT code: both charges' relaxations, the points of both curves, and the searches for lower electronic states (140 atoms): 1,073 s on 32 vCPUs (Intel Xeon 6975P-C).", "r²SCAN relaxation of the perfect supercell, and band edges in the primitive cell, in our DFT code (140 atoms): 12 s on 32 vCPUs (AMD EPYC)."]}